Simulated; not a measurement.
{"formula": "NaCaMnBr6", "space_group": "P312", "property": "relaxed structure and formation energy", "method": {"name": "r²SCAN+U+rVV10 (U = 1.7 eV on Mn)", "program": "dft", "known_error": "On oxides and halides with a U in our tests, it missed measured formation enthalpies by 0.03 eV per atom and volumes by 2% on average. Its competing phases and elements may have used any of our builds. Put on one zero, their energies agreed within 0.13 meV per atom in nine of ten, but about one magnetic run in fifty ended in another state."}, "notes": ["A learned potential took the relaxation's first steps, and DFT finished it. No distortion of lower symmetry was looked for, except any that an order of spins or orbitals brings, so the crystal may be unstable against one.", "The hull is built from a list of measured and predicted phases of these elements, in the same method. Most of those were relaxed by a learned potential and then loosely by DFT, which in a few left the potential's cell as it was.", "The energies of the metals with a U, and of O₂, F₂ and Cl₂, each have a shift that is fitted to measured formation enthalpies.", "The states at the Fermi level are averaged over about 0.1 eV.", "The formation energy is relative to bcc Na, fcc Ca, Mn's fitted energy and solid Br₂.", "Our list of phases has no other structure of this formula, so none was compared.", "r²SCAN+U+rVV10 can choose the wrong magnetic order, or give one to a crystal that really has none."], "caution": "Some of these results are doubtful; see the notes after them.", "values": {"formation_energy_eV_per_atom": -1.506, "energy_above_hull_meV_per_atom": 80, "band_gap_eV": 0.0, "states_at_fermi_level_per_eV_per_atom": 0.74, "unenhanced_sommerfeld_coefficient_mJ_per_K2_per_mol_of_atoms": 1.75, "density_g_per_cm3": 3.74, "volume_Å3_per_atom": 29.45, "magnetic_order": "ferromagnetic", "kind_of_order_is_decided_in_this_method": true, "net_moment_μB_per_formula_unit": 4.0, "dimensions_of_bonding": 3, "is_polar": false, "nearest_neighbours_Å": {"Mn–Br": 2.6, "Ca–Br": 2.85, "Na–Br": 2.96}, "neighbours": {"Na": "6 Br at 2.96 Å [NaBr₆ octahedron, angles 83 to 93°]", "Ca": "6 Br at 2.85 Å [CaBr₆ octahedron, angles 80 to 94°]", "Mn": "6 Br at 2.60 Å [MnBr₆ octahedron]", "Br": "1 Mn at 2.60 Å, 1 Ca at 2.85 Å and 1 Na at 2.96 Å"}, "lowest_mixture_of_other_formulas": [{"formula": "CaBr2", "space_group": "R-3m", "share_of_atoms": 0.333, "formation_energy_eV_per_atom": -2.298, "structure_is_from": "Alexandria"}, {"formula": "MnBr2", "space_group": "P-3m1", "share_of_atoms": 0.333, "formation_energy_eV_per_atom": -1.26}, {"formula": "NaBr", "space_group": "Fm-3m", "share_of_atoms": 0.222, "formation_energy_eV_per_atom": -1.8, "structure_is_from": "the Materials Project"}, {"formula": "Br2", "share_of_atoms": 0.111}], "energy_above_that_mixture_meV_per_atom": 80}, "structure": {"cell": {"a": 6.96, "c": 6.319}, "sites": [["Na", "1a", 0, 0, 0], ["Ca", "1d", "1/3", "2/3", 0.5], ["Mn", "1f", "2/3", "1/3", 0.5], ["Br", "6l", 0.3675, 0.0286, 0.7417]], "relaxed_in": "r²SCAN+U+rVV10 (U = 1.7 eV on Mn)", "before_relaxation": {"source": "a calculated one from the Alexandria database", "space_group": "P312", "cell": {"a": 7.056, "c": 6.582}, "sites": [["Na", "1a", 0, 0, 0], ["Ca", "1d", "1/3", "2/3", 0.5], ["Mn", "1f", "2/3", "1/3", 0.5], ["Br", "6l", 0.3748, 0.034, 0.7307]]}}, "notes_on_the_results": {"notes": ["Through its 6 Br, Na shares corners with 6 Ca and 6 Mn. Through its 6 Br, Ca shares edges with 3 Mn, and corners with 6 Na. Through its 6 Br, Mn shares edges with 3 Ca, and corners with 6 Na.", "The CaBr₂ in the mixture lies 7 meV per atom below a measured form, which is in space group Pnnm (COD 4031227).", "The Mn ions lie on a symmetry axis and, by a rough count from the net moment, may have their d level partly filled. Uniform strains that split it led to no clearly lower state, but no run started from a Jahn–Teller distortion that alternates from ion to ion. So r²SCAN+U+rVV10 could have missed a gap that needs such a distortion, or an order of the orbitals or charges.", "Occupations of the d shells' natural orbitals, out of 1 for each spin, with U = 1.7 eV on Mn: Mn, majority 1.00 × 3, 0.89 × 2 and minority 0.16 × 2, 0.04 × 3.", "The electrons with a U may settle in several states, and this is the lowest that a search found in this cell.", "The crystal comes out as a metal with its U, which suits insulators: a U favours moments, and an order of charges or orbitals that would open a gap can be missed."]}, "run_times": {"relaxation_and_ground_state": ["The learned potential PET-OMat, first guess at the structure, which DFT may not use (9 atoms): 7 s on 4 vCPUs (Intel Xeon).", "r²SCAN+U+rVV10 single point, 18 runs (9 atoms, spin-polarised): from 10 s (3×3×3 k-mesh, light settings) to 61 s (4×4×4 k-mesh) on 4 vCPUs (Intel Xeon), summing to 8.4 min.", "r²SCAN+U+rVV10 single point, 8 runs (spin-polarised): from 13 s (18 atoms, 48 k-points, light settings) to 75 s (36 atoms, 96 k-points) on 16 vCPUs, summing to 5.0 min.", "r²SCAN+U+rVV10 search for the lowest filling of the orbitals, 2 runs (9 atoms, 12 k-points, spin-polarised, light settings): 19 to 30 s each on 4 vCPUs (Intel Xeon).", "r²SCAN+U+rVV10 relaxation (9 atoms, 150 k-points, spin-polarised, 6 steps): 25 s on 16 vCPUs (Intel Xeon).", "r²SCAN+U+rVV10 single point with band energies, 2 runs (9 atoms, 384 k-points, spin-polarised): 31 s (bands at 10 k-points) and 45 s (bands at 135 k-points) on 16 vCPUs (Intel Xeon).", "Together these used 2.4 vCPU-hours."]}}